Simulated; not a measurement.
{"formula": "Fe3RuAl4", "space_group": "P4/mmm", "property": "magnetic ground state among collinear orders", "method": {"name": "r²SCAN", "program": "dft", "known_error": "On metals of V to Ni other than oxides and halides in our tests, it told rightly whether a magnet has a net moment or is an antiferromagnet in 82 of 96, made strong magnets' net moments 14% too large on average, and gave moments to 13 of 22 that have no magnetic order. Its competing phases and elements may have used any of our builds. Put on one zero, their energies agreed within 0.13 meV per atom in nine of ten, but about one magnetic run in fifty ended in another state."}, "notes": ["The moments are spins alone, and a site's is that within a sphere whose radius is about 0.4 of its atom's shortest bond.", "A label such as Fe1 counts that element's sites, in the structure's order.", "r²SCAN puts the magnetic metals Cr, Fe and Co too low in energy beside many of their compounds, so one that has been made can seem unstable, most of all where that element is among its competing phases.", "Plain r²SCAN's moments in the antiferromagnetic metals that we tested were about right where the measured ones are large, but 1 to 2 μB too high where those are about 2 μB or less. Plain r²SCAN also gives moments, small or large, to many metals that have no magnetic order."], "caution": "Some of these results are doubtful; see the notes after them.", "structure": {"cell": {"a": 3.048, "c": 10.951}, "sites": [["Fe", "1a", 0, 0, 0], ["Fe", "2g", 0, 0, 0.2382], ["Ru", "1b", 0, 0, 0.5], ["Al", "2h", 0.5, 0.5, 0.1222], ["Al", "2h", 0.5, 0.5, 0.3731]], "relaxed_in": "r²SCAN", "starting_structure": "a calculated one from the Alexandria database"}, "values": {"magnetic_order": "antiferromagnetic", "kind_of_order_is_decided_in_this_method": true, "net_moment_μB_per_formula_unit": 0.0, "site_moments_μB": {"Fe1": [2.05, -2.05], "Fe2": [2.22, -2.22]}, "list_of_orders": [{"order": "the ground state's order (spins opposed in none of the Fe1–Fe2 pairs at 2.60 Å, half of the Fe1–Fe1 pairs at 3.06 Å and all of the Fe2–Fe2 pairs at 5.70 Å)", "energy_meV_per_magnetic_atom": -50}, {"order": "spins opposed in none of the Fe1–Fe2 pairs at 2.60 Å, all of the Fe1–Fe1 pairs at 3.06 Å and none of the Fe2–Fe2 pairs at 5.70 Å", "energy_meV_per_magnetic_atom": -48}, {"order": "spins opposed in none of the Fe1–Fe2 pairs at 2.60 Å, half of the Fe1–Fe1 pairs at 3.06 Å and none of the Fe2–Fe2 pairs at 5.70 Å", "energy_meV_per_magnetic_atom": -44}, {"order": "parallel spins", "energy_meV_per_magnetic_atom": 0}, {"order": "spins opposed in all of the Fe1–Fe2 pairs at 2.60 Å, half of the Fe1–Fe1 pairs at 3.06 Å and none of the Fe2–Fe2 pairs at 5.70 Å", "energy_meV_per_magnetic_atom": 66}]}, "ground_state": {"method": "r²SCAN", "program": "dft", "energy_above_hull_meV_per_atom": 101}, "notes_on_the_results": {"notes": ["By their coarse meshes of k-points, the list's energies can be several meV off.", "Spins are parallel out to 2.61 Å, and opposed in half of the Fe1–Fe1 pairs at 3.05 Å and in half of the Fe2–Fe2 pairs at 3.05 Å.", "This is the lowest state found from 18 collinear starts. The list's distances and energies, per Fe, are from rougher runs with fewer k-points, on the structure relaxed from parallel spins. With the two compared states relaxed and with the full k-points, this state lies 52 meV per Fe below parallel spins. The list leaves out further states, from −41 up.", "In its magnetic order, a distortion strains the crystal by up to 0.6%, which is averaged out in the structure that is given."]}}